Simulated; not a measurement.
{"formula": "CaCuPuSe3", "space_group": "Cmcm", "property": "orbital make-up of the electronic states", "method": {"name": "r²SCAN, with Löwdin's projections of the states", "program": "our DFT code", "known_error": "In our tests on 61 crystals, our DFT code and VASP agreed within 0.05 eV on a centre and 1 point on a share nine times in ten, but another choice of orbitals often changes a share by 10 to 60% of itself, and typically moves a centre by 0.1 eV, or by 0.3 for an early metal's d and 0.7 for a metal's p."}, "notes": ["Our DFT code projects the states on free atoms' orbitals, made orthogonal by Löwdin's method, and our own script averages over energy, so counts and shares are approximate.", "A shell's centre is the mean energy of the middle 80% of its filled states, over all its element's atoms, and its marks are the means around their 10% and 90% points. Its count includes its share of the bonds, so a formally empty shell has one too.", "Energies are from the valence-band top, and states are counted down to −12 eV, or −17 for Pu 6d and Se 4p. A shell may have gaps between its marks, so its centre is a mean and needn't be a level. Weight in a distant band can pull a mark far out, and the centre too.", "In reality the 5f states of Pu are much changed by spin–orbit coupling and by correlation, which are left out, so their figures are only a rough guide.", "The shares of the highest filled and the lowest empty state are means over any states that are degenerate with them. Those within 0.3 eV can differ, since a flatter band nearby can outweigh that state.", "The rest of the states lies in shells that aren't named, such as most elements' outer s, or in no orbital, as between the atoms. Most metals' empty p shells aren't projected on, so their neighbours' counts and shares take in part of that weight.", "The empty d shell of Ca is projected on for the shares, and not for the counts.", "The d shells of Ca and Pu are wide enough to take in part of the neighbours' states, so their weight in the filled states can be too high.", "These states are calculated without spin–orbit coupling, which would split Se 4p.", "The remaining notes are on the crystal's structure and ground state.", "A partly filled 5f shell has several states in r²SCAN, and a calculation can end in one that is up to 0.1 eV per atom above the lowest, with another gap and another ranking of the magnetic orders.", "r²SCAN puts the filled 5f levels of plutonium too high and the empty ones too low, so the real gap may be much wider than r²SCAN's.", "r²SCAN can choose the wrong magnetic order, or give one to a crystal that really has none."], "caution": "The crystal's structure or ground state is in some doubt; see the notes after the results.", "structure": {"cell": {"a": 4.032, "b": 13.212, "c": 10.901}, "sites": [["Ca", "4c", 0, 0.2436, 0.25], ["Cu", "4c", 0, 0.5252, 0.25], ["Pu", "4a", 0, 0, 0], ["Se", "4c", 0, 0.9129, 0.25], ["Se", "8f", 0, 0.3562, 0.5794]], "relaxed_in": "r²SCAN", "starting_structure": "a calculated one from the Alexandria database"}, "values": {"filled_shells": {"Cu 3d": {"electrons_per_atom": 9.7, "centre_eV": -2.56, "lower_mark_eV": -3.9, "upper_mark_eV": -1.4}, "Pu 6d": {"electrons_per_atom": 2.2, "centre_eV": null, "lower_mark_eV": null, "upper_mark_eV": -1.6}, "Pu 5f": {"electrons_per_atom": 5.4, "centre_eV": -0.96, "lower_mark_eV": -2.2, "upper_mark_eV": -0.4}, "Se 4p": {"electrons_per_atom": 4.8, "centre_eV": -3.31, "lower_mark_eV": -4.9, "upper_mark_eV": -1.4}}, "shares_within_0.3_eV_of_the_valence_band_top_percent": {"Pu 5f": 55, "Se 4p": 29, "Cu 3d": 10, "Pu 6d": 2, "Ca 3d": 1, "the rest": 2}, "shares_within_0.3_eV_of_the_conduction_band_bottom_percent": {"Pu 5f": 84, "Se 4p": 7, "Pu 6d": 3, "Ca 3d": 3, "Cu 3d": 2, "the rest": 2}, "shares_of_the_highest_filled_state_percent": {"Pu 5f": 42, "Se 4p": 40, "Cu 3d": 12, "Ca 3d": 3, "the rest": 3}, "shares_of_the_lowest_empty_state_percent": {"Pu 5f": 84, "Se 4p": 6, "Cu 3d": 3, "Ca 3d": 3, "Pu 6d": 1, "the rest": 3}, "other_spins_edge_below_the_valence_band_top_eV": 0.8, "other_spins_edge_above_the_conduction_band_bottom_eV": 0.79, "top_and_bottom_have_opposite_spins": false}, "ground_state": {"method": "r²SCAN", "program": "our DFT code", "energy_above_hull_meV_per_atom": null, "magnetic_order": "ferromagnetic", "kind_of_order_is_decided_in_this_method": false}, "notes_on_the_results": {"notes": ["Part of Pu 6d lies far down, among the s bands, which pull its lower mark down to −13.4 eV, and can pull its centre too, which comes out at −4.99 eV, so neither is given as a value.", "The remaining notes are on the crystal's structure and ground state.", "The ground state's moments on plutonium are the spins alone, without the orbital moments that spin–orbit coupling brings. The real moments on plutonium, and their order, may be quite different, or they may vanish.", "The magnetic order is undecided, since the lowest states are too close to rank with confidence.", "The magnetic order is in doubt, since the runs that ranked the orders may have filled the orbitals differently.", "A run with spin–orbit coupling can settle in several states, so it was started both afresh and from the saved density of a run without the coupling. The start from the density gives the values with the coupling, since it ended 24 meV per Pu atom below the fresh start, which had a gap of 0.37 eV. These starts can't rule out a still lower state. Each run that read the density was on our DFT code, and its time includes a repeat of the run that saved it."]}, "run_times": {"this_property": ["Our DFT code, r²SCAN single point with density of states, 2 runs (12 atoms, 192 k-points, 1,125-point k-mesh for the density of states, spin-polarised): 7.5 to 8.2 min each on 16 vCPUs (Intel Xeon).", "Of these, the runs added for the analysis of the shells (methods run: r²SCAN) used 2.0 vCPU-hours.", "Of these, the runs added for the analysis of the band edges (methods run: r²SCAN) used 2.2 vCPU-hours.", "A calculation may also rest on runs that weren't added for it."]}}